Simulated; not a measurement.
{"formula": "LaYGe3", "space_group": "Cmcm", "property": "orbital make-up of the electronic states", "method": {"name": "r²SCAN, with Löwdin's projections of the states", "program": "our DFT code", "known_error": "In our tests on 61 crystals, our DFT code and VASP agreed within 0.05 eV on a centre and 1 point on a share nine times in ten, but another choice of orbitals often changes a share by 10 to 60% of itself, and typically moves a centre by 0.1 eV, or by 0.3 for an early metal's d and 0.7 for a metal's p."}, "notes": ["Our DFT code projects the states on free atoms' orbitals, made orthogonal by Löwdin's method, and our own script averages over energy, so counts and shares are approximate.", "A shell's centre is the mean energy of the middle 80% of its filled states, over all its element's atoms, and its marks are the means around their 10% and 90% points. Its count includes its share of the bonds, so a formally empty shell has one too.", "Energies are from the Fermi level, and states are counted down to −12 eV, or −17 for La 5d, Y 4d, Ge 4s and Ge 4p. A shell may have gaps between its marks, so its centre is a mean and needn't be a level. Weight in a distant band can pull a mark far out, and the centre too.", "Densities of states are of both spins, and are converged to about 5%, except beside narrow peaks and in dips. Those at the Fermi level are averaged over about 0.1 eV, so beside a steep edge they take in its tail.", "The rest of the states lies in shells that aren't named, such as most elements' outer s, or in no orbital, as between the atoms. Most metals' empty p shells aren't projected on, so their neighbours' counts and shares take in part of that weight.", "The d shells of La and Y are wide enough to take in part of the neighbours' states, so their weight in the filled states and at the Fermi level can be too high.", "The f shell of La is empty in the free atom, so its count is mixed in from other states, and its weight in the filled states and at the Fermi level depends much on the projection."], "values": {"filled_shells": {"La 5d": {"electrons_per_atom": 2.1, "centre_eV": -2.38, "lower_mark_eV": -8.3, "upper_mark_eV": -0.3}, "La 4f": {"electrons_per_atom": 0.2, "centre_eV": -1.47, "lower_mark_eV": -5.4, "upper_mark_eV": -0.2}, "Y 4d": {"electrons_per_atom": 2.1, "centre_eV": -2.31, "lower_mark_eV": -7.7, "upper_mark_eV": -0.3}, "Ge 4s": {"electrons_per_atom": 1.3, "centre_eV": -8.79, "lower_mark_eV": -11.0, "upper_mark_eV": -3.9}, "Ge 4p": {"electrons_per_atom": 2.8, "centre_eV": -3.05, "lower_mark_eV": -7.2, "upper_mark_eV": -1.0}}, "states_at_the_fermi_level_per_eV_per_atom": 0.6, "mean_states_per_eV_per_atom_in_ranges_from_the_fermi_level": {"−1.5 to 0 eV": 0.44, "−0.3 to 0 eV": 0.45, "0 to 0.3 eV": 0.55, "0 to 1.5 eV": 0.53}, "shares_at_the_fermi_level_percent": {"Y 4d": 32, "Ge 4p": 31, "La 5d": 23, "Ge 4s": 5, "La 4f": 5, "the rest": 4}, "states_at_the_fermi_level_per_eV_per_atom_of_its_element": {"La 5d": 0.68, "La 4f": 0.14, "Y 4d": 0.97, "Ge 4s": 0.048, "Ge 4p": 0.32}}, "structure": {"cell": {"a": 4.356, "b": 26.893, "c": 4.029}, "sites": [["La", "4c", 0, 0.0729, 0.25], ["Y", "4c", 0, 0.7967, 0.25], ["Ge", "4c", 0, 0.3746, 0.25], ["Ge", "4c", 0, 0.4723, 0.25], ["Ge", "4c", 0, 0.6873, 0.25]], "relaxed_in": "r²SCAN", "starting_structure": "a calculated one from the Alexandria database"}, "ground_state": {"method": "r²SCAN", "program": "our DFT code", "energy_above_hull_meV_per_atom": 43, "magnetic_order": "none"}, "notes_on_the_results": {"notes": ["Within 1.5 eV of the Fermi level the density of states, per eV and atom and averaged over about 0.1 eV, is highest (0.66) at +1.20 eV. Within 1.5 eV of the Fermi level it is lowest (0.34) at −1.40 eV."]}, "run_times": {"this_property": ["Our DFT code, r²SCAN single point with density of states (10 atoms, 576 k-points, 3,600-point k-mesh for the density of states): 64 s on 16 vCPUs (AMD EPYC)."]}}